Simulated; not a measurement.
{"formula": "LaFe2Ga2C", "space_group": "P4/mmm", "property": "relaxed structure and formation energy", "method": {"name": "r²SCAN", "program": "dft", "known_error": "On magnetic metals in our tests, it missed measured formation enthalpies by 0.08 eV per atom and volumes by 2% on average. Its competing phases and elements may have used any of our builds. Put on one zero, their energies agreed within 0.13 meV per atom in nine of ten, but about one magnetic run in fifty ended in another state."}, "notes": ["A learned potential took the relaxation's first steps, and DFT finished it. No distortion of lower symmetry was looked for, except any that an order of spins or orbitals brings, so the crystal may be unstable against one.", "The hull is built from a list of measured and predicted phases of these elements, in the same method. Most of those were relaxed by a learned potential and then loosely by DFT, which in a few left the potential's cell as it was.", "In our tests the cohesive energies of 22 transition metals missed by 0.4 eV per atom on average, and a compound carries its elements' errors in proportion.", "The states at the Fermi level are averaged over about 0.1 eV.", "Our list of phases has no other structure of this formula, so none was compared.", "r²SCAN puts the magnetic metals Cr, Fe and Co too low in energy beside many of their compounds, so one that has been made can seem unstable, most of all where that element is among its competing phases. In our tests, the formation energies of CoSb, Co₂P, Zr₂Co, HfCo₂, FeGe, FeSi and Cr₃Si lay about 0.1 to 0.2 eV per atom above measured ones, but those of Pt's alloys with Cr or Fe (CrPt₃, FePt, FePt₃ and Fe₃Pt) lay about as far below.", "r²SCAN can give a metal moments that are too large, or that the real one lacks, and can choose the wrong order."], "values": {"formation_energy_eV_per_atom": -0.235, "energy_above_hull_meV_per_atom": 174, "cohesive_energy_eV_per_atom": 4.66, "band_gap_eV": 0.0, "states_at_fermi_level_per_eV_per_atom": 0.42, "unenhanced_sommerfeld_coefficient_mJ_per_K2_per_mol_of_atoms": 0.98, "density_g_per_cm3": 7.28, "volume_Å3_per_atom": 15.28, "magnetic_order": "antiferromagnetic", "kind_of_order_is_decided_in_this_method": true, "net_moment_μB_per_formula_unit": 0.0, "dimensions_of_bonding": 3, "is_polar": false, "nearest_neighbours_Å": {"Fe–C": 2.01, "Fe–Ga": 2.5, "La–C": 2.82}, "neighbours": {"La": "2 C at 2.82 Å (180° apart), 8 Ga at 3.15 Å, 8 Fe at 3.47 Å and 4 La at 4.03 Å", "Fe": "2 C at 2.01 Å (180° apart), 4 Ga at 2.50 Å, 4 Fe at 2.85 Å and 4 La at 3.47 Å", "Ga": "4 Fe at 2.50 Å, 2 Ga at 2.69 and 2.95 Å and 4 La at 3.15 Å", "C": "4 Fe at 2.01 Å and 2 La at 2.82 Å [CFe₄La₂ octahedron]"}, "lowest_mixture_of_other_formulas": [{"formula": "LaGa2", "space_group": "P6/mmm", "share_of_atoms": 0.5, "formation_energy_eV_per_atom": -0.819, "structure_is_from": "the Materials Project"}, {"formula": "Fe", "share_of_atoms": 0.333}, {"formula": "C", "share_of_atoms": 0.167}], "energy_above_that_mixture_meV_per_atom": 174}, "structure": {"cell": {"a": 4.028, "c": 5.648}, "sites": [["La", "1a", 0, 0, 0], ["Fe", "2e", 0, 0.5, 0.5], ["Ga", "2h", 0.5, 0.5, 0.2384], ["C", "1b", 0, 0, 0.5]], "relaxed_in": "r²SCAN", "before_relaxation": {"source": "a calculated one from the Alexandria database", "space_group": "P4/mmm", "cell": {"a": 3.909, "c": 5.789}, "sites": [["La", "1a", 0, 0, 0], ["Fe", "2e", 0, 0.5, 0.5], ["Ga", "2h", 0.5, 0.5, 0.2383], ["C", "1b", 0, 0, 0.5]]}}, "notes_on_the_results": {"notes": ["The formation energy is relative to double hcp La, ferromagnetic bcc Fe, α-Ga and graphite."]}, "run_times": {"relaxation_and_ground_state": ["The learned potential PET-OMat, first guess at the structure, which DFT may not use (6 atoms): 7 s on 4 vCPUs (Intel Xeon).", "r²SCAN single point, 14 runs: from 6 s (6 atoms, 490 k-points, light settings) to 21 s (6 atoms, 864 k-points, spin-polarised) on 4 vCPUs, summing to 3.0 min.", "r²SCAN single point, 7 runs (spin-polarised): from 6 s (12 atoms, 245 k-points, light settings) to 15 s (12 atoms, 432 k-points) on 16 vCPUs (AMD EPYC), summing to 64 s.", "r²SCAN relaxation, 4 runs (spin-polarised): from 9 s (6 atoms, 490 k-points, 6 steps) to 17 s (12 atoms, 432 k-points, 5 steps) on 16 vCPUs (AMD EPYC), summing to 49 s.", "r²SCAN single point with band energies (12 atoms, 432 k-points, bands at 115 k-points, spin-polarised): 18 s on 16 vCPUs (AMD EPYC).", "Together these used 48 vCPU-minutes."]}}